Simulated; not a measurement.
{"formula": "Pd25Ge9", "space_group": "P-3", "property": "electric field gradients and quadrupole couplings", "method": {"name": "r²SCAN", "program": "our DFT code", "known_error": "In our tests on 74 crystals, 83 quadrupole couplings of various elements lay typically 10% from the measured ones, and within 25% four times in five, though small ones can be far off."}, "notes": ["The gradients are for atoms at rest. Vzz is the tensor's principal value of largest size. A coupling is the size of eQVzz/h, for the isotope's tabulated quadrupole moment Q (Stone, IAEA, INDC(NDS)-0833, 2021). A site's number counts its element's sites in the structure's order."], "caution": "Some of these results are doubtful; see the notes after them.", "structure": {"cell": {"a": 7.418, "c": 10.612}, "sites": [["Pd", "1a", 0, 0, 0], ["Pd", "2c", 0, 0, 0.2511], ["Pd", "2d", "1/3", "2/3", 0.1061], ["Pd", "2d", "1/3", "2/3", 0.7445], ["Pd", "6g", 0.072, 0.3434, 0.5812], ["Pd", "6g", 0.0704, 0.6924, 0.9307], ["Pd", "6g", 0.0932, 0.4195, 0.3147], ["Ge", "1b", 0, 0, 0.5], ["Ge", "2d", "1/3", "2/3", 0.4812], ["Ge", "6g", 0.0081, 0.665, 0.1777]], "relaxed_in": "r²SCAN", "starting_structure": "a calculated one from the Materials Project"}, "values": {"sites": {"Pd1": {"Vzz_1e21_V_per_m2": -0.94, "asymmetry": 0.0, "isotope": "105Pd", "quadrupole_coupling_size_MHz": 15.1, "highest_NQR_line_MHz": 4.52}, "Pd2": {"Vzz_1e21_V_per_m2": -1.35, "asymmetry": 0.0, "isotope": "105Pd", "quadrupole_coupling_size_MHz": 21.6, "highest_NQR_line_MHz": 6.47}, "Pd3": {"Vzz_1e21_V_per_m2": -2.78, "asymmetry": 0.0, "isotope": "105Pd", "quadrupole_coupling_size_MHz": 44.4, "highest_NQR_line_MHz": 13.3}, "Pd4": {"Vzz_1e21_V_per_m2": -0.35, "asymmetry": 0.0, "isotope": "105Pd", "quadrupole_coupling_size_MHz": 5.61, "highest_NQR_line_MHz": 1.68}, "Pd5": {"Vzz_1e21_V_per_m2": 2.77, "asymmetry": 0.52, "isotope": "105Pd", "quadrupole_coupling_size_MHz": 44.2, "highest_NQR_line_MHz": 12.7}, "Pd6": {"Vzz_1e21_V_per_m2": 2.28, "asymmetry": 0.4, "isotope": "105Pd", "quadrupole_coupling_size_MHz": 36.4, "highest_NQR_line_MHz": 10.6}, "Pd7": {"Vzz_1e21_V_per_m2": 2.12, "asymmetry": 0.74, "isotope": "105Pd", "quadrupole_coupling_size_MHz": 33.9, "highest_NQR_line_MHz": 9.34}, "Ge1": {"Vzz_1e21_V_per_m2": 3.82, "asymmetry": 0.0, "Vzz_axis": "along c (towards a neighbouring Pd)", "isotope": "73Ge", "quadrupole_coupling_size_MHz": 18.1, "highest_NQR_line_MHz": 3.01}, "Ge2": {"Vzz_1e21_V_per_m2": 0.58, "asymmetry": 0.0, "Vzz_axis": "along c", "isotope": "73Ge", "quadrupole_coupling_size_MHz": 2.75, "highest_NQR_line_MHz": 0.458}, "Ge3": {"Vzz_1e21_V_per_m2": 3.79, "asymmetry": 0.39, "Vzz_axis": "at 87° to its shortest bond (to Pd)", "isotope": "73Ge", "quadrupole_coupling_size_MHz": 18.0, "highest_NQR_line_MHz": 2.96}}}, "ground_state": {"method": "r²SCAN", "program": "our DFT code", "energy_above_hull_meV_per_atom": 15, "magnetic_order": "none"}, "notes_on_the_results": {"notes": ["At Ge2, a coarser mesh of k-points changes the gradient by 11%.", "By Löwdin's projections, Ge1's p orbital along the axis of Vzz holds 0.95 electrons, and the two across it 0.97 each on average; Ge2's p orbital along the axis of Vzz holds 0.90 electrons, and the two across it 0.93 each on average; Ge3's p orbital along the axis of Vzz holds 0.91 electrons, and the two across it 0.94 each on average. These counts move charge from anions to cations, so they compare only between sites with like neighbours, and to about 0.03 electron. In our tests an imbalance of under 0.2 electron followed the gradient poorly.", "The gradient at Pd1, Pd2, Pd3, Pd4, Pd5, Pd6 and Pd7 is what is left of large parts that cancel. In our repeats of gradients over 0.3 × 10²¹ V/m² that passed our other checks, our DFT code's and VASP's sizes differed by over a quarter at 3 of 36 sites of Pd and 12 of 55 of Pt.", "At Pd1, Pd2, Pd3, Pd4, Pd5, Pd6 and Pd7, a coarser mesh of k-points may change the gradient by up to a quarter, or by 0.04 × 10²¹ V/m² where it is small."]}, "run_times": {"this_property": ["Our DFT code, r²SCAN single point with electric field gradients, 2 runs (34 atoms): 35 s (150 k-points) and 37 s (192 k-points) on 16 vCPUs (AMD EPYC).", "Our DFT code, r²SCAN single point (34 atoms, 192 k-points): 65 s on 16 vCPUs (AMD EPYC).", "Together these used 37 vCPU-minutes."]}}